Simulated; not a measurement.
{"property": "formation energy and charge levels of a defect in a 2D semiconductor or insulator", "host": "monolayer ZrSe₂ (1T)", "formula": "ZrSe2", "defect": "In on a site of Se", "symbol": "In_Se", "series": ["Atoms on a site of Se, in monolayer ZrSe₂, with what is put in changing", "Monolayers with In on the site of an anion, with the host changing"], "method": "Plane-wave PAW DFT in our DFT code, on a free-standing monolayer that repeats only in its plane, with no symmetry and no vibrations. r²SCAN+rVV10 made 58 rough relaxations in a cell of 36 sites at one k-point, from different sites, remade bonds, random moves and net spins, and from the lowest neutral shapes among 120 relaxations in a learned potential. The search had no starts from the learned potential PET-MAD. In 3,051 other cases its starts gave a neutral form over 0.1 eV (4% of a typical gap) below the other first starts' in 1.0%, and such a form of another defect in 2.4%. That test covered only neutral states. r²SCAN+rVV10 relaxed the lowest few at each charge in the main cell of 108 sites at Γ, and HSE06, which has no dispersion here, relaxed the lowest few of those, and each charge's shape at the next. r²SCAN+rVV10 also tried HSE06's lowest. rev-vdW-DF2 relaxed only r²SCAN+rVV10's lowest, or failing that HSE06's. Each of these three functionals has its own lattice, which is held. Forces were brought under 0.025 eV/Å. The charges from −2 to +2 were tried. The screened hybrid is a single point on HSE06's structure. It is r²SCAN with a share of exact exchange that follows the sheet's calculated screening, from 7% at short range to 100% at long range. Spin–orbit coupling is only in the values that name it, which are single points with any moment along the normal. Each listed charge's lowest state in the main cell was tested by our DFT code's search for lower electronic states. A charged cell is corrected to a lone defect by our own form of the dielectric-slab correction (after Komsa and others, Phys. Rev. X 4, 031044), with r²SCAN+rVV10's static polarisabilities and the far atoms' potentials.", "lab_check_and_known_error": "This kind missed its lab check for levels, sites and ionisation energies, and passed it for the type of doping. The levels were measured by tunnelling in Mo and W dichalcogenides on substrates, while these sheets are free, and are themselves uncertain by 0.1 to 0.35 eV. With spin–orbit shifts added, HSE06's one-electron levels missed 21 measured depths by 0.30 eV on average (14% of the gap, against a mark of 10%), mostly by being shallower, and ordered 87% of clearly different pairs rightly. Its charge transition levels missed 12 by 0.29 eV (15%), the screened hybrid's by 0.27 (14%), and both ordered only 55% rightly. HSE06 had the measured type of doping in 24 of 26 cases, and the site, shape or spin in 10 of 14, some of them measured on thicker crystals, and two hosts' ionisation energies missed by 3% on average. Before doubtful measurements were set aside those were 25 of 29, 10 of 15 and, for three hosts, 6%. No formation energy was checked against a measurement. In r²SCAN+rVV10, and mostly in Mo and W dichalcogenides, a cell about twice as large moved formation energies and levels by 0.02 eV on average (under 1% of the mean energy or gap), though a shallow carrier's can move by 0.2. In that functional VASP repeated 49 formation energies to 0.02 eV on average (0.7% of their mean size), and 99 levels to under 0.01 eV (0.3% of the gap). In 59 cases from across this kind, a search with three times the starts found an HSE06 state that was over 0.1 eV lower (4% of a typical gap) at 10 of 195 charges, by up to 0.85 eV, though at none in a Mo or W dichalcogenide.", "definitions": "A defect counts as named while its guests stay near their sites and no other atom leaves its own by most of a bond. Other defects of the same atoms, such as swaps, weren't searched in full. Charge transition levels are thermodynamic, between the lowest shapes and spins found at each charge, and include the weakly screened energy of charging a sheet in vacuum. Of the band gaps, only the screened hybrid's and G₀W₀'s have that energy too, so a level just beyond another method's edge (a negative depth) can be inside a free sheet's gap. The screened hybrid's depths can be a few tenths of an eV too large, as its gap is mostly wider than G₀W₀'s and lacks spin–orbit coupling. A substrate or a dielectric would narrow the gap, and make donors and acceptors shallower. A carrier spreads over the cell if its mean weight on the outer half of the atoms is over 60% of that on all. A charge that is only such a carrier isn't counted, and a method that doesn't hold a charge has no value for its levels. A defect that is positive at mid-gap acts as a donor, and one that is negative as an acceptor, while a neutral one may still be a deep trap. There two charges are given where a level lies within 0.1 eV, and a neutral defect's spread carrier counts as given up. The screening length is 2π times the in-plane polarisability. One-electron levels are Kohn–Sham eigenvalues above that method's valence band, aligned by the far atoms with no charge correction. They're among the ten bands on either side of the last filled one, less those that spread over the cell. Without spin or spin–orbit coupling each holds two electrons. HSE06's solid reservoirs have r²SCAN+rVV10's cells, which are scaled to its own minimum unless they hold layers, chains or molecules. In a limit that is rich in one of the host's elements, the monolayer sets the other's, and no further compound is considered. A method in which the monolayer is unstable against its elements has no such limits. Heights count from the bent sheet, and nearest atoms are in Å from the defect's middle, with z along the normal. Moments are Hirshfeld's. A small v is a vacancy.", "notes": ["In HSE06 neutral In_Se is metastable, since the neutral vacancy and a neutral adatom of In far from it, each from its own search, are together 0.22 eV lower. No barrier between them was calculated.", "In_Se(+1) has another spin within 0.05 eV in HSE06, so its spin is undecided.", "In_Se(0) has another spin within 0.05 eV in HSE06, so its spin is undecided.", "At the charge +2 the atoms ended as another defect than HSE06's, or didn't settle, in rev-vdW-DF2, so those values are left out.", "At the charge -1, r²SCAN+rVV10 didn't hold a further electron at the defect.", "At the charge -2, r²SCAN+rVV10 didn't hold a further electron at the defect.", "The charge +3 wasn't tried, and may be stable too."], "host_values": {"lattice_constants_Å": {"HSE06": [3.792], "r²SCAN+rVV10": [3.793], "rev-vdW-DF2": [3.777]}, "bonds_in_HSE06_Å": {"Zr–Se": [2.69]}, "band_gap_eV": {"HSE06": 1.21, "screened hybrid": 1.82, "r²SCAN+rVV10": 0.84, "rev-vdW-DF2": 0.46, "r²SCAN+rVV10 with spin–orbit coupling": 0.69, "G₀W₀ from r²SCAN, on HSE06's structure": 1.74}, "valence_band_from_the_vacuum_eV": {"HSE06": -6.18, "screened hybrid": -6.5, "r²SCAN+rVV10": -5.99, "rev-vdW-DF2": -5.76, "r²SCAN+rVV10 with spin–orbit coupling": -5.83}, "static_screening_length_in_r²SCAN+rVV10_Å": 169.1, "carriers_trapped_by_the_perfect_sheet": {"about": "In the same cells and methods, the sheet with no defect was searched for a pair of holes or of electrons that traps itself, from joined atoms and broken bonds, and in HSE06 for a single carrier, from a few distortions. A positive depth means that they are lower trapped than in the band, and a negative one that the state is metastable. No barrier to trapping was calculated, and none of this was checked against a measurement.", "states": [{"carriers": "two holes", "structure_in_HSE06": "Of the host's atoms, these have drawn together: Se–Se from 3.79 to 2.39 Å. Of the host's atoms, these have drawn apart: Se–Zr from 2.69 to 3.69 Å (×2). The sheet bends by 0.3 Å across the cell.", "transition": "(+2/0)", "above_the_valence_band_eV": {"HSE06": -0.48, "screened hybrid": -0.25, "r²SCAN+rVV10": -0.73}}]}, "formation_energy_eV_per_formula_unit": {"HSE06": -4.71, "r²SCAN+rVV10": -4.49, "rev-vdW-DF2": -3.9}}, "formation_energy_when_neutral_eV": {"caution": "Some of these results are doubtful; see the notes after them.", "from solid In (I4/mmm) and solid Se (P3_121)": {"HSE06": 3.32, "r²SCAN+rVV10": 3.14, "rev-vdW-DF2": 2.4}, "on the two limits": "They are lower bounds, since a guest's own compounds with the host's elements may form first, which can raise them by several eV.", "Zr-rich, with In from solid In (I4/mmm)": {"HSE06": 0.97, "r²SCAN+rVV10": 0.9, "rev-vdW-DF2": 0.45}, "Se-rich, with In from solid In (I4/mmm)": {"HSE06": 3.32, "r²SCAN+rVV10": 3.14, "rev-vdW-DF2": 2.4}, "notes_on_the_results": {"caution": ["A carrier spreads over the cell, so this value depends on the cell's size. In r²SCAN+rVV10 it moves by +0.28 eV from Γ to the zone's boundary."]}}, "charge_with_the_Fermi_level_at_mid_gap": {"HSE06": "+2", "screened hybrid": "+2", "r²SCAN+rVV10": "+2 or +1"}, "charges_stable_within_the_gap": {"HSE06": [2, 1, 0], "screened hybrid": [2, 1, 0]}, "charge_transition_levels": [{"transition": "(+2/+1)", "caution": "Some of these results are doubtful; see the notes after them.", "from_the_vacuum_eV": {"HSE06": -5.41, "screened hybrid": -5.44, "r²SCAN+rVV10": -5.55, "r²SCAN+rVV10 with spin–orbit coupling": -5.54}, "above_the_valence_band_eV": {"HSE06": 0.77, "screened hybrid": 1.05, "r²SCAN+rVV10": 0.44, "r²SCAN+rVV10 with spin–orbit coupling": 0.29}, "below_the_conduction_band_eV": {"HSE06": 0.44, "screened hybrid": 0.77, "r²SCAN+rVV10": 0.4, "r²SCAN+rVV10 with spin–orbit coupling": 0.4}, "notes_on_the_results": {"caution": ["A carrier spreads over the cell, so this is a shallow, band-like level whose depth is mostly set by the cell's size, above all in the screened hybrid. In r²SCAN+rVV10 it moves by +0.06 eV from Γ to the zone's boundary."]}}, {"transition": "(+1/0)", "caution": "Some of these results are doubtful; see the notes after them.", "from_the_vacuum_eV": {"HSE06": -5.17, "screened hybrid": -5.2, "r²SCAN+rVV10": -5.31, "rev-vdW-DF2": -5.46, "r²SCAN+rVV10 with spin–orbit coupling": -5.3}, "above_the_valence_band_eV": {"HSE06": 1.01, "screened hybrid": 1.3, "r²SCAN+rVV10": 0.68, "rev-vdW-DF2": 0.31, "r²SCAN+rVV10 with spin–orbit coupling": 0.53}, "below_the_conduction_band_eV": {"HSE06": 0.2, "screened hybrid": 0.52, "r²SCAN+rVV10": 0.16, "rev-vdW-DF2": 0.15, "r²SCAN+rVV10 with spin–orbit coupling": 0.16}, "notes_on_the_results": {"caution": ["A carrier spreads over the cell, so this is a shallow, band-like level whose depth is mostly set by the cell's size, above all in the screened hybrid. In r²SCAN+rVV10 it moves by +0.02 eV from Γ to the zone's boundary."]}}], "agreement_of_the_methods": "HSE06, r²SCAN+rVV10 and rev-vdW-DF2 agree on the sign of the formation energy from the elements, and span 0.92 eV, or 28% of the largest. HSE06, screened hybrid and r²SCAN+rVV10 agree on its charge at mid-gap, though a level lies close to there. From the vacuum, the 3 functionals' (+2/+1) levels span 0.14 eV, or 12% of HSE06's gap. From the vacuum, the 4 functionals' (+1/0) levels span 0.29 eV, or 24% of HSE06's gap.", "states": [{"charge": 2, "method": "HSE06", "net_spin_μB": 1, "structure": "One In lies 1.15 Å outwards and 0.84 Å sideways from a site of Se, with 2 Se at 3.16 Å and 2 Zr at 3.68 Å. From it, that site's other neighbours are 1 Zr at 4.38 Å. The sheet bends by 0.4 Å across the cell.", "largest_moments_μB": ["In 0.34", "Zr 0.16", "Zr 0.16", "Zr 0.09"], "Bader_charges_e": ["In +0.46"], "one_electron_levels_in_the_gap_eV": {"HSE06": ["0.65: up, filled, 42% on Zr, 33% on In, 25% on Se"], "r²SCAN+rVV10 with spin–orbit coupling": ["0.33: filled"]}, "charge_correction_eV": 1.75, "nearest_atoms": ["In 0.36 -0.21 2.42", "Se 1.44 -2.94 1.26", "Se 3.27 0.23 1.26", "Zr -2.47 1.43 -0.49", "Zr 1.72 1.42 -0.59", "Zr -0.36 -2.20 -0.60", "Se 1.49 3.32 1.26", "Se -2.13 -2.94 1.26", "Se -2.20 3.35 1.30", "Se -4.00 0.23 1.30", "Se -0.39 2.39 -1.85", "Se -2.26 -0.86 -1.85", "Se 1.56 -0.90 -1.91"]}, {"charge": 1, "method": "HSE06", "net_spin_μB": 2, "structure": "One In lies 1.02 Å outwards and 0.80 Å sideways from a site of Se, with 2 Se at 3.14 Å and 2 Zr at 3.58 Å. From it, that site's other neighbours are 1 Zr at 4.26 Å. The sheet bends by 0.3 Å across the cell.", "largest_moments_μB": ["In 0.38", "Zr 0.17", "Zr 0.16", "Zr 0.09"], "Bader_charges_e": ["In +0.40"], "electrons_spread_over_the_cell": 1, "one_electron_levels_in_the_gap_eV": {"HSE06": ["0.57: up, filled, 39% on Zr, 37% on In, 24% on Se"], "r²SCAN+rVV10 with spin–orbit coupling": ["0.28: filled"]}, "charge_correction_eV": 0.49, "nearest_atoms": ["In 0.35 -0.20 2.28", "Se 1.45 -2.95 1.25", "Se 3.29 0.22 1.25", "Zr -2.46 1.42 -0.48", "Zr -0.35 -2.21 -0.60", "Zr 1.74 1.41 -0.60", "Se 1.50 3.31 1.26", "Se -2.11 -2.95 1.26", "Se -2.19 3.35 1.31", "Se -3.99 0.22 1.31", "Se -0.38 2.39 -1.85", "Se -2.26 -0.86 -1.85", "Se 1.57 -0.91 -1.91"], "next_states_found": [{"higher_by_eV": {"HSE06": 0.0}, "net_spin_μB": 0, "structure": "One In lies 1.07 Å outwards and 0.85 Å sideways from a site of Se, with 2 Se at 3.13 Å and 2 Zr at 3.62 Å. From it, that site's other neighbours are 1 Zr at 4.33 Å. The sheet bends by 0.3 Å across the cell. Its moments are opposed (a broken-symmetry state), so this isn't a true gap between multiplets."}, {"higher_by_eV": {"HSE06": 0.07}, "net_spin_μB": 0, "structure": "One In lies 1.22 Å outwards and 1.02 Å sideways from a site of Se, with 2 Se at 3.06 Å and 2 Zr at 3.70 Å. From it, that site's other neighbours are 1 Zr at 4.55 Å. The sheet bends by 0.3 Å across the cell."}]}, {"charge": 0, "method": "HSE06", "net_spin_μB": 3, "structure": "One In lies 0.98 Å outwards and 0.82 Å sideways from a site of Se, with 2 Se at 3.12 Å and 2 Zr at 3.54 Å. From it, that site's other neighbours are 1 Zr at 4.24 Å. The sheet bends by 0.3 Å across the cell.", "largest_moments_μB": ["In 0.40", "Zr 0.18", "Zr 0.18", "Zr 0.09", "Zr 0.07", "Zr 0.07", "Zr 0.06"], "Bader_charges_e": ["In +0.36"], "electrons_spread_over_the_cell": 2, "one_electron_levels_in_the_gap_eV": {"HSE06": ["0.50: up, filled, 38% on In, 37% on Zr, 24% on Se"], "r²SCAN+rVV10 with spin–orbit coupling": ["0.22: filled"]}, "nearest_atoms": ["In 0.00 0.41 2.26", "Se 1.83 2.73 1.28", "Se -1.84 2.73 1.28", "Zr 0.00 -2.86 -0.45", "Zr -2.09 0.79 -0.57", "Zr 2.08 0.79 -0.58", "Se 3.61 -0.36 1.28", "Se -3.62 -0.36 1.28", "Se 1.80 -3.59 1.33", "Se -1.81 -3.59 1.33", "Se -1.88 -1.52 -1.82", "Se 1.87 -1.53 -1.83", "Se -0.01 1.81 -1.89"], "next_states_found": [{"higher_by_eV": {"HSE06": 0.01}, "net_spin_μB": 1, "structure": "One In lies 1.00 Å outwards and 0.81 Å sideways from a site of Se, with 2 Se at 3.12 Å and 2 Zr at 3.55 Å. From it, that site's other neighbours are 1 Zr at 4.26 Å. The sheet bends by 0.3 Å across the cell. Its moments are opposed (a broken-symmetry state), so this isn't a true gap between multiplets."}]}], "run_times": ["r²SCAN+rVV10 single point in our DFT code (36 atoms): 15 s on 4 vCPUs (AMD EPYC).", "r²SCAN+rVV10 rough relaxations of the search, up to eight in turn, in our DFT code, 13 runs (36 atoms): 38 to 2,259 s each on 4 vCPUs (AMD EPYC 9755).", "relaxations with a learned potential, and not DFT (36 atoms): 8 s on one shared H100.", "r²SCAN+rVV10 single point in our DFT code, 5 runs (108 atoms): 42 to 235 s each on 16 vCPUs (AMD EPYC, AMD EPYC 9755).", "r²SCAN+rVV10 relaxation in our DFT code, 11 runs (108 atoms): 213 to 4,083 s each on 16 vCPUs (AMD EPYC 9755, Intel Xeon 6975P-C).", "HSE06 single point in our DFT code (108 atoms): 16 s on one H200.", "HSE06 relaxation in our DFT code, 9 runs (108 atoms): 14 to 96 s each on one H100.", "HSE06 search for a lower electronic state in our DFT code, 4 runs (108 atoms): 45 to 153 s each on one H100.", "r²SCAN+rVV10 search for a lower electronic state in our DFT code, 4 runs (108 atoms): 606 to 2,115 s each on 16 vCPUs (AMD EPYC 9755).", "screened hybrid single point in our DFT code (108 atoms): 32 s on one H200.", "screened hybrid single point with a search for a lower electronic state in our DFT code, 3 runs (108 atoms): 109 to 148 s each on one H100.", "rev-vdW-DF2 single point in our DFT code (108 atoms): 57 s on 16 vCPUs (AMD EPYC).", "rev-vdW-DF2 relaxation with a search for a lower electronic state in our DFT code, 3 runs (108 atoms): 483 to 871 s each on 16 vCPUs (AMD EPYC 9755).", "r²SCAN+rVV10 spin–orbit single point in our DFT code (108 atoms): 15 s on one H200.", "r²SCAN+rVV10 spin–orbit single point with a search for a lower electronic state in our DFT code, 3 runs (108 atoms): 44 to 58 s each on one H100."]}